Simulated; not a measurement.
{"formula": "Cu2HgSnTe0.4S3.6", "space_group": "I-42m", "property": "random alloy", "of": {"alloy": "Cu2HgSn(Te1-xSx)4", "x": 0.9}, "method": {"name": "r²SCAN+rVV10 on a special quasirandom cell of 80 atoms, at 0 K and without the entropy of mixing; the gap is HSE06's without spin–orbit coupling, self-consistent on one k-point, plus what a dense mesh adds in the end members, and with degenerate band edges averaged", "program": "The DFT code, and icet 4.0 for the arrangement", "known_error": "In our tests on 80 compounds of Cu or Ag, HSE06 missed the measured gap by 0.35 eV on average, and was usually too narrow."}, "notes": ["The cell holds only 4 Te atoms, so it is a rough stand-in for a random alloy.", "The distances are means over each shared site's 4 nearest atoms."], "values": {"band_gap_eV": 0.66, "band_gap_with_spin_orbit_eV": null, "gap_type": "direct", "valence_top_at": "Γ", "conduction_bottom_at": "Γ", "bowing_at_this_x_eV": null, "end_members_gaps_in_this_structure_eV": {"Cu2HgSnS4": 0.71}, "mixing_energy_meV_per_atom": 12.7, "interaction_parameter_eV_per_shared_site": 0.281, "formation_energy_eV_per_atom": -0.352, "density_g_per_cm3": 5.84, "volume_Å3_per_atom": 21.79, "volume_above_vegards_law_percent": -0.1, "mean_nearest_neighbour_distances_Å": {"Cu–Te": 2.57, "Cu–S": 2.3, "Hg–Te": 2.75, "Hg–S": 2.57, "Sn–Te": 2.72, "Sn–S": 2.45}}, "structure": {"cell": {"a": 5.622, "c": 11.029}, "sites": [["Cu", "4d", 0, 0.5, 0.25], ["Hg", "2a", 0, 0, 0], ["Sn", "2b", 0, 0, 0.5], [{"Te": 0.1, "S": 0.9}, "8i", 0.2411, 0.2411, 0.3583]], "relaxed_in": "r²SCAN+rVV10", "starting_structure": "one between the relaxed Cu2HgSnTe4 and Cu2HgSnS4, both begun in the structure of Cu2HgSnTe4, which is a calculated one from the Materials Project"}, "ground_state": {"method": "r²SCAN+rVV10", "program": "dft", "energy_above_hull_meV_per_atom": 37}, "notes_on_the_results": {"notes": ["The gap with spin–orbit coupling has no value, since the coupling was calculated in r²SCAN+rVV10, whose gap is too small here, beside the coupling's strength in these elements, for its change to be carried over safely to HSE06.", "The bowing has no value, since Cu2HgSnTe4 has no gap without exact exchange, and in HSE06 its bands may come closer than the 0.39 eV at the points that were read, or be inverted.", "Among measured and predicted phases the hull is of Cu3SnS4 (I-42m), SnS2 (P-3m1), HgTe (F-43m), HgS (P3_221) and Hg, and lies 24 meV per atom below the end members in this structure, from which the mixing energy is taken.", "The structure is the supercell's average, in Cu2HgSnTe4's symmetry, and the atoms lie up to 0.38 Å from its sites. A learned potential took the relaxation's first steps, and DFT finished it.", "The formation energy is relative to fcc Cu, solid Hg, grey Sn, orthorhombic S₈ and trigonal Te."]}, "run_times": {"this_property": ["r²SCAN+rVV10 single point, 5 runs (8 atoms): from 11 s (147 k-points, light settings) to 56 s (392 k-points) on 4 vCPUs, summing to 2.3 min.", "r²SCAN+rVV10 relaxation (8 atoms, 147 k-points, 5 steps): 12 s on 16 vCPUs (AMD EPYC).", "r²SCAN+rVV10 single point with band energies, 2 runs (8 atoms, 200 k-points): 13 s (bands at 100 k-points) and 22 s (bands at 301 k-points) on 16 vCPUs (AMD EPYC).", "r²SCAN+rVV10 single point with band energies, 4 runs: from 5 s (8 atoms, 10 k-points, bands at 3 k-points) to 4.8 min (80 atoms, 1 k-point, bands at 5 k-points) on 4 vCPUs (Intel Xeon), summing to 5.6 min.", "r²SCAN+rVV10 single point with density of states (8 atoms, 75 k-points, 600-point k-mesh for the density of states): 47 s on 4 vCPUs (Intel Xeon).", "r²SCAN+rVV10+SOC single point with density of states (8 atoms, 75 k-points, 600-point k-mesh for the density of states): 70 s on 16 vCPUs (AMD EPYC).", "r²SCAN+rVV10+SOC single point with band energies (8 atoms, 75 k-points, bands at 8 k-points): 16 s on 16 vCPUs (AMD EPYC).", "r²SCAN+rVV10+SOC single point with band energies, 2 runs (8 atoms, 10 k-points, bands at 3 k-points): 12 to 28 s each on 4 vCPUs (Intel Xeon).", "The learned potential PET-MAD, first guess at the structure, which DFT may not use (8 atoms): 12 s on 4 vCPUs (AMD EPYC).", "r²SCAN+rVV10 single point, 7 runs (8 atoms): from 10 s (200 k-points, light settings) to 21 s (80 k-points) on 4 vCPUs (AMD EPYC), summing to 1.7 min.", "r²SCAN+rVV10 relaxation, 2 runs: 7 s (8 atoms, 245 k-points, 5 steps) and 67 s (80 atoms, 2×2×2 k-mesh, 6 steps) on 16 vCPUs (AMD EPYC).", "r²SCAN+rVV10 single point with band energies, 2 runs (8 atoms, 245 k-points): 13 s (bands at 115 k-points) and 22 s (bands at 401 k-points) on 16 vCPUs (AMD EPYC).", "r²SCAN+rVV10 single point with band energies, 2 runs (8 atoms, 245 k-points): 10 s (bands at 11 k-points) and 12 s (bands at 14 k-points) on 4 vCPUs (AMD EPYC).", "The learned potential PET-MAD, relaxations of the shaken end members, with the choice of their supercell (80 atoms): 53 s on 4 vCPUs (AMD EPYC).", "HSE06 single point with band energies, 4 runs (8 atoms, bands at 3 k-points): from 21 s (10 k-points) to 3.5 min (75 k-points) on 16 vCPUs (Intel Xeon), summing to 6.8 min.", "icet and the learned potential PET-MAD, search for a special quasirandom structure, and its relaxation to start DFT from (80 atoms): 60 s on 4 vCPUs (AMD EPYC).", "HSE06 single point with unfolded bands, 2 runs (80 atoms, 1 k-point, bands at 1 k-point): 12 to 44 min each on 16 vCPUs.", "r²SCAN+rVV10+SOC single point with band energies (80 atoms, 1 k-point, bands at 1 k-point): 60 s on 16 vCPUs (AMD EPYC).", "Together these used 19 vCPU-hours.", "Of these, the runs added for a random alloy's supercell (methods run: r²SCAN+rVV10, a learned potential, HSE06, r²SCAN+rVV10+SOC) used 19 vCPU-hours.", "A calculation may also rest on runs that weren't added for it.", "Its runs, timed or not, include those on its pure end members."]}}